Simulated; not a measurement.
{"formula": "Hf3N4", "space_group": "I-43d", "property": "point defect", "of": {"defect": "O on N's site"}, "method": {"name": "HSE06 supercell at one k-point, with the atoms held where r²SCAN left them after a search in PBEsol, and corrected for its size", "program": "VASP 6.6.1, with our DFT code for the band gap and the permittivities, and pydefect 0.10.1 for the correction", "known_error": "Twenty donors' levels were 0.13 eV from measured ones on average, but the eight deeper than 0.1 eV were 0.3 off and the worst 1.2."}, "notes": ["Charges from +1 to −1 were calculated, in a supercell of 56 atoms whose images lie 9.5 Å apart. There, at one mean-value k-point, away from Γ, VASP relaxed eight defect structures with PBEsol, and then, with r²SCAN, the best at each charge that the defect held. A relaxation stops, often at its first step in the second functional, once it is predicted to gain under 4 meV more in the first or 8 meV in the second, and that gain is counted. One that runs out of steps may have up to 50 meV left. The size correction (after Kumagai and Oba) uses a static permittivity of 41.", "Only the nearest neighbours are listed, so longer bonds may be left out.", "A shallow level's depth isn't the hybrid's own, since the model takes its mass and permittivity from the study in r²SCAN.", "The remaining notes are on the crystal's structure and ground state.", "The measured crystal that matches it was made under high pressure, and may be only metastable at normal pressure.", "A real form can lie above another if it is made at high pressure or temperature. DFT can also misrank two forms, as r²SCAN puts rutile above anatase, and hcp Co above bcc.", "The gap in r²SCAN is typically 20 to 30% too narrow, by our tests.", "With spin–orbit coupling a gap in r²SCAN is usually too narrow, so it needn't be nearer the real one than the gap without."], "caution": "Some of these results are doubtful; see the notes after them.", "structure": {"cell": {"a": 6.708}, "sites": [["Hf", "12a", 0.375, 0, 0.25], ["N", "16c", 0.0649, 0.0649, 0.0649]], "relaxed_in": "r²SCAN", "starting_structure": "a measured one from the Crystallography Open Database"}, "values": {"host_band_gap_eV": 1.95, "stable_charges": [1, 0], "transition_levels": [{"charges": "+1/0", "above_valence_band_eV": 1.95, "below_conduction_band_eV": 0.0, "kind": "shallow donor"}]}, "ground_state": {"method": "r²SCAN", "program": "our DFT code", "energy_above_hull_meV_per_atom": 87, "magnetic_order": "none"}, "notes_on_the_results": {"notes": ["VASP then ran HSE06 on two of the defect's structures and on the perfect cell, with the atoms held. Those are the states that were stable in r²SCAN or might become so, and the hybrid hasn't tested any other charge. The valence-band top is the perfect cell's highest level, moved by r²SCAN's step from its k-point to the true top, and the gap of 1.9 eV is HSE06's by our DFT code. These values leave out spin–orbit coupling, which narrows the ground state's gap by 0.11 eV.", "As the Fermi level rises through the gap, the defect's charge goes from +1 to 0. (+1/0) is shallow: no deeper state of its electron was found, and a hydrogen-like model with a calculated band mass of 0.43 free-electron masses binds it by under 0.01 eV. No negative state was found to be stable in the gap.", "Counting from the valence-band top, the study from r²SCAN's energies, in the same gap, has (+1/0) shallow, under 0.01 eV from the conduction-band bottom by a hydrogen-like model.", "At a charge of +1, it has 6 Hf at 2.17 to 2.61 Å and 3 N at 2.64 Å, where N had 6 Hf at 2.19 to 2.46 Å and 3 N at 2.63 Å.", "In HSE06 some of the charge is in a band at a charge of 0, so that state is left out.", "At a charge of −1 the extra electrons spread widely from each of the search's usual starting structures that settled in PBEsol, whose conduction band lies too low. So four distorted starting structures were relaxed again at a k-point where that band lies 0.40 eV higher. None gave a settled structure with those electrons localised in the gap. A DX centre isn't ruled out.", "These further numbers aren't settled. A state at a charge of 0 isn't counted, since some of the charge is in a band. If it is counted, then by HSE06's own states, at +1 and 0, (+1/0) lies 0.49 eV inside the conduction band. The energy of so spread an electron depends on the cell. At its one k-point, the perfect crystal's lowest empty level lies 0.80 eV above the conduction-band bottom, and the electron gains up to 0.22 eV by exchange with itself.", "The remaining notes are on the crystal's structure and ground state.", "The crystal lies 87 meV per atom above another structure of this formula, one from OQMD in space group C2/m."]}, "run_times": {"this_property": ["Our DFT code, HSE06 single point with band energies (14 atoms, 5×5×5 k-mesh, bands at 1 k-point): 54 s on 16 vCPUs (AMD EPYC).", "Our DFT code, r²SCAN single point with band energies (14 atoms, 5×5×5 k-mesh, bands at 4 k-points): 10 s on 4 vCPUs (AMD EPYC).", "Our DFT code, r²SCAN DFPT Γ-point phonons, permittivity and Born charges with their ground state (14 atoms, 6×6×6 k-mesh, further k-points of its own for the field's response): 65 s on 16 vCPUs (AMD EPYC).", "pydefect, finite-size charge corrections, 8 runs: 2 to 4 s each on 4 vCPUs (AMD EPYC), summing to 18 s.", "Its runs, timed or not, include those on the perfect crystal, and the semilocal search for the defect's structures."]}}